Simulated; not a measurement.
{"formula": "Bi2Fe2O7", "space_group": "Fd-3m", "property": "electric field gradients and quadrupole couplings", "method": {"name": "r²SCAN+U (U = 2.5 eV on Fe)", "program": "dft", "known_error": "In our tests on 74 crystals, none a known magnet or with a U, 83 quadrupole couplings lay typically 10% from the measured ones, but small ones can be far off, and in four salts with nearly degenerate d orbitals Fe's Mössbauer splittings were mostly 1.6 to 3 times too large."}, "notes": ["The gradients are for atoms at rest. Vzz is the tensor's principal value of largest size. A coupling is the size of eQVzz/h, for the isotope's tabulated quadrupole moment Q (Stone, IAEA, INDC(NDS)-0833, 2021, and for Bi arXiv:2503.19488). A site's number counts its element's sites in the structure's order. The gradients are calculated with harder PAW data than usual, which can change the gradients at elements other than Bi by about a tenth.", "Spin–orbit coupling is left out, which can move the gradients at and beside Bi. In our tests it moved some heavy elements' by next to nothing, and Bi's in Bi₂Se₃ by over half.", "The gradients are those of the magnetic state, whose order, uneven filling of the orbitals or slight distortion can give a site a gradient or an asymmetry that the structure's symmetry forbids. Where it makes a site's atoms differ, the largest is given. An NQR line leaves out the hyperfine field of that order, which would split it.", "The remaining notes are on the crystal's structure and ground state.", "r²SCAN+U can choose the wrong magnetic order, or give one to a crystal that really has none."], "caution": "Some of these results are doubtful; see the notes after them.", "values": {"sites": {"Bi": {"Vzz_1e21_V_per_m2": -24.9, "asymmetry": 0.0, "Vzz_axis": "along ⟨111⟩ (towards a neighbouring O)", "isotope": "209Bi", "quadrupole_coupling_size_MHz": 254, "highest_NQR_line_MHz": 42.4}, "Fe": {"Vzz_1e21_V_per_m2": 1.51, "asymmetry": 0.0}, "O1": {"Vzz_1e21_V_per_m2": 0.0}, "O2": {"Vzz_1e21_V_per_m2": 8.62, "asymmetry": 0.35, "isotope": "17O", "quadrupole_coupling_size_MHz": 5.33, "highest_NQR_line_MHz": 1.56}}}, "structure": {"origin_choice": 2, "cell": {"a": 10.253}, "sites": [["Bi", "16c", 0, 0, 0], ["Fe", "16d", 0.5, 0.5, 0.5], ["O", "8a", 0.125, 0.125, 0.125], ["O", "48f", 0.4251, 0.125, 0.125]], "relaxed_in": "r²SCAN+U (U = 2.5 eV on Fe)", "starting_structure": "a guess, made by putting other elements into another crystal's structure, and relaxing or resizing it with learned potentials"}, "ground_state": {"method": "r²SCAN+U", "program": "dft", "energy_above_hull_meV_per_atom": 138, "magnetic_order": "ferromagnetic", "kind_of_order_is_decided_in_this_method": false}, "notes_on_the_results": {"notes": ["Among the atoms of Bi, Vzz lies along 4 different directions.", "By Löwdin's projections, Bi's p orbital along the axis of Vzz holds 0.52 electrons, and the two across it 0.52 each on average. These counts move charge from anions to cations, so they compare only between sites with like neighbours, and to about 0.03 electron. In our tests an imbalance of under 0.2 electron followed the gradient poorly.", "At Fe and O2, a coarser mesh of k-points may change the gradient by up to a quarter, or by 0.04 × 10²¹ V/m² where it is small.", "The remaining notes are on the crystal's structure and ground state.", "The magnetic order is undecided, since the lowest states are too close to rank with confidence.", "The Fe ions lie on a symmetry axis and, by a rough count from the net moment, may have their d level partly filled. Uniform strains that split it led to no clearly lower state, but no run started from a Jahn–Teller distortion that alternates from ion to ion. So r²SCAN+U could have missed a gap that needs such a distortion, or an order of the orbitals or charges.", "The electrons with a U may settle in several states, and this is the lowest that a search found in this cell.", "The crystal comes out as a metal with its U, which suits insulators: a U favours moments, and an order of charges or orbitals that would open a gap can be missed."]}, "run_times": {"this_property": ["r²SCAN+U single point with electric field gradients, 2 runs (22 atoms, spin-polarised, 800 eV cutoff): 34 s (7×7×7 k-mesh) and 57 s (9×9×9 k-mesh) on 16 vCPUs (AMD EPYC).", "r²SCAN+U single point (22 atoms, 8×8×8 k-mesh, spin-polarised): 26 s on 16 vCPUs (AMD EPYC).", "Together these used 31 vCPU-minutes."]}}